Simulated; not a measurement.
{"material": "amorphous Al₀.₅B₀.₅O₀.₉₁N₀.₃₉ on 4H-SiC", "family": "amorphous insulators on GaN and silicon carbide", "design": {"channel": "4H-SiC", "host": "B", "guest": "Al", "share": 0.5, "nitrogen": 0.3}, "what": "one cell of amorphous Al₀.₅B₀.₅O₀.₉₁N₀.₃₉", "formula": "Al29B29N22O54", "method": "Quenched from the melt with the learned potential PET-MAD, which also gave the vibrations, and relaxed with its cell in r²SCAN (our DFT code). The gap with vibrations is from one snapshot, so its difference from the gap at rest is noisy. A gap is at Γ. It passes over one filled level for every 20 anions, and up to as many empty ones that are spread over fewer than ten atoms. The optical permittivity is from r²SCAN in VASP.", "check_against_measurements": {"summary": "Barriers for holes were compared with 18 photoemission values from three groups, mostly of simple oxides on GaN. A change of insulator within one group's values was 0.63 eV off, against 1.03 eV for predicting no change, but among the metal oxides alone it was hardly better than predicting no change. Barriers for electrons failed the same check (1.6 eV off, no better than no change), and oxynitrides, the interface's own dipole and the other properties are unchecked.", "properties": {"barrier for holes": {"bar": "missed, with an error in a change of 0.63 eV, where 0.5 was allowed and predicting no change gives 1.03", "least_change_taken_as_resolved": "0.65 eV"}}, "failed": {"barrier for electrons": "an error in a change of 1.63 eV, against a bar of 0.50 and 1.60 for predicting no change"}}, "known_limit": "Against 12 measured cases on GaN and SiC, ten of this method's conduction edges were within about 0.8 eV, as often high as low. MgO's was about 3 eV too low, and that of an oxide of Al and Ti 1.5 eV too high. So a change in the barrier for electrons between insulators was no better than predicting none.", "caveats": ["By our own rule, a cell is partly crystallised if its cations' strongest Bragg peak is over half a perfect crystal's. Glassy ones have 0.15 to 0.4 of it, and some lie between.", "The hybrid's gaps of these glasses can miss those of real films by about 2 eV either way. Silica's is 9.9 eV against a measured 8.9 (Afanas'ev and Stesmans, 2000), and MgO's barriers on GaN are 2.3 eV for holes and 0.1 for electrons, against a measured 1.2 and 2.8 (Supardan and colleagues, 2019)."], "quench_ps": 14.7, "partly_crystallised": false, "density_g_cm3": 2.356, "optical_permittivity_zz": 2.686, "gap_ev": {"r2scan": 4.335, "hse06": 5.286, "dielectric_dependent_pbe0": 7.116, "dielectric_dependent_pbe0_with_vibrations": 6.917}, "cations": {"Al": {"anions_around": 4.241, "median_bond_angstrom": 1.83}, "B": {"anions_around": 2.966, "median_bond_angstrom": 1.415}}, "largest_force_left_ev_angstrom": 0.032, "structure_from_learned_potential": {"lattice_angstrom": [[11.69, 0.0, 0.0], [0.0, 11.69, 0.0], [0.0, 0.0, 11.69]], "sites_fractional": [["B", 0.1094, 0.2689, 0.9584], ["Al", 0.8387, 0.1933, 0.5182], ["N", 0.4139, 0.5268, 0.61], ["O", 0.9277, 0.2227, 0.2199], ["O", 0.2699, 0.9236, 0.9019], ["O", 0.0381, 0.4058, 0.4555], ["B", 0.9629, 0.3888, 0.9151], ["B", 0.5394, 0.1104, 0.8515], ["Al", 0.9714, 0.3389, 0.3179], ["O", 0.7611, 0.6998, 0.2564], ["O", 0.5001, 0.1617, 0.1127], ["Al", 0.0964, 0.2989, 0.5631], ["O", 0.1196, 0.2825, 0.2579], ["B", 0.2375, 0.2762, 0.2608], ["O", 0.7599, 0.8719, 0.9006], ["O", 0.9507, 0.7671, 0.7626], ["Al", 0.6461, 0.5146, 0.8611], ["N", 0.8323, 0.3141, 0.4127], ["Al", 0.8517, 0.7226, 0.1146], ["N", 0.3319, 0.4917, 0.053], ["O", 0.5788, 0.4065, 0.5628], ["O", 0.4247, 0.0727, 0.88], ["N", 0.0474, 0.302, 0.8544], ["Al", 0.382, 0.9697, 0.9945], ["O", 0.441, 0.6582, 0.041], ["O", 0.5366, 0.0065, 0.2887], ["N", 0.7031, 0.7243, 0.4542], ["B", 0.8245, 0.1582, 0.1879], ["Al", 0.4709, 0.3389, 0.897], ["O", 0.3794, 0.2928, 0.0228], ["O", 0.117, 0.5952, 0.3743], ["B", 0.0608, 0.7144, 0.0666], ["Al", 0.9407, 0.9882, 0.6099], ["O", 0.184, 0.3543, 0.9963], ["N", 0.166, 0.4129, 0.6397], ["Al", 0.2922, 0.6337, 0.1073], ["B", 0.1683, 0.6477, 0.7199], ["Al", 0.6056, 0.0864, 0.1862], ["B", 0.4001, 0.2158, 0.1147], ["N", 0.5244, 0.4787, 0.9478], ["O", 0.7764, 0.5999, 0.8428], ["O", 0.7124, 0.3824, 0.8314], ["B", 0.6194, 0.1101, 0.5722], ["Al", 0.9035, 0.6109, 0.9219], ["O", 0.7103, 0.1918, 0.2304], ["B", 0.6938, 0.2717, 0.8454], ["Al", 0.644, 0.8499, 0.987], ["Al", 0.1067, 0.443, 0.7875], ["O", 0.9588, 0.4625, 0.2321], ["B", 0.5341, 0.4947, 0.629], ["N", 0.8059, 0.1952, 0.8513], ["B", 0.2546, 0.0766, 0.1763], ["B", 0.3948, 0.5644, 0.4967], ["Al", 0.7047, 0.3242, 0.3132], ["O", 0.8237, 0.9644, 0.6995], ["Al", 0.7659, 0.5898, 0.6892], ["N", 0.7171, 0.1503, 0.6126], ["O", 0.2841, 0.6317, 0.2563], ["O", 0.5726, 0.7279, 0.8814], ["O", 0.5262, 0.0692, 0.5373], ["O", 0.3228, 0.0009, 0.1229], ["O", 0.3958, 0.9232, 0.674], ["O", 0.4713, 0.6055, 0.4233], ["B", 0.5225, 0.3435, 0.4803], ["N", 0.9004, 0.0487, 0.468], ["B", 0.8733, 0.0327, 0.3578], ["B", 0.3133, 0.2935, 0.4443], ["Al", 0.1357, 0.5248, 0.5207], ["Al", 0.3274, 0.9953, 0.779], ["N", 0.7305, 0.7447, 0.6762], ["O", 0.2944, 0.0136, 0.4814], ["B", 0.7962, 0.9538, 0.1602], ["Al", 0.9459, 0.2233, 0.7628], ["O", 0.821, 0.1505, 0.0631], ["O", 0.2803, 0.5556, 0.4537], ["O", 0.4087, 0.3083, 0.5061], ["O", 0.5741, 0.3089, 0.3851], ["N", 0.069, 0.9122, 0.6619], ["B", 0.2514, 0.1107, 0.4897], ["B", 0.2335, 0.5997, 0.3499], ["O", 0.4879, 0.8631, 0.9973], ["N", 0.6055, 0.5555, 0.7078], ["O", 0.8617, 0.5189, 0.6083], ["O", 0.2072, 0.0696, 0.7324], ["B", 0.2923, 0.383, 0.0264], ["Al", 0.3119, 0.4528, 0.7009], ["Al", 0.0621, 0.1677, 0.1674], ["B", 0.5228, 0.8957, 0.3116], ["O", 0.0828, 0.1777, 0.0213], ["O", 0.6076, 0.0281, 0.807], ["O", 0.4626, 0.867, 0.4161], ["O", 0.3621, 0.3588, 0.7991], ["B", 0.4632, 0.7402, 0.9402], ["O", 0.0086, 0.6922, 0.1749], ["O", 0.0078, 0.0927, 0.7111], ["Al", 0.9921, 0.5991, 0.2901], ["O", 0.2965, 0.3425, 0.3399], ["B", 0.6607, 0.7496, 0.2046], ["N", 0.8408, 0.0369, 0.2474], ["O", 0.97, 0.7318, 0.9892], ["B", 0.8412, 0.2285, 0.9795], ["B", 0.0504, 0.8138, 0.7305], ["O", 0.864, 0.8688, 0.1367], ["N", 0.3002, 0.196, 0.1901], ["N", 0.8854, 0.343, 0.9999], ["O", 0.1461, 0.0544, 0.2127], ["B", 0.6767, 0.7518, 0.5674], ["N", 0.9923, 0.4983, 0.8739], ["Al", 0.8142, 0.831, 0.7728], ["O", 0.8411, 0.5788, 0.0588], ["B", 0.4417, 0.5361, 0.0113], ["Al", 0.8921, 0.4033, 0.5307], ["N", 0.5689, 0.7916, 0.2674], ["N", 0.1784, 0.7162, 0.0384], ["Al", 0.2359, 0.7753, 0.906], ["B", 0.1065, 0.0225, 0.7096], ["O", 0.1274, 0.6426, 0.6139], ["N", 0.9448, 0.2734, 0.6127], ["O", 0.5546, 0.7666, 0.5846], ["O", 0.6851, 0.746, 0.0896], ["O", 0.728, 0.4201, 0.2069], ["O", 0.6873, 0.9748, 0.1116], ["O", 0.8933, 0.6432, 0.3918], ["O", 0.1503, 0.7524, 0.7781], ["N", 0.5786, 0.226, 0.8647], ["Al", 0.5754, 0.7126, 0.7298], ["Al", 0.8436, 0.4435, 0.122], ["O", 0.2184, 0.5609, 0.7837], ["Al", 0.7406, 0.0752, 0.7605], ["Al", 0.4267, 0.9527, 0.5353], ["Al", 0.5465, 0.7315, 0.4167], ["N", 0.2162, 0.2189, 0.4905], ["B", 0.7889, 0.6895, 0.3757], ["O", 0.372, 0.7313, 0.8656]]}, "structure_after_r2scan": {"lattice_angstrom": [[11.394, -0.125, 0.289], [-0.125, 12.253, -0.274], [0.289, -0.274, 11.466]], "sites_fractional": [["B", 0.1142, 0.2696, 0.9542], ["Al", 0.8394, 0.1894, 0.5163], ["N", 0.4172, 0.5338, 0.5994], ["O", 0.925, 0.2278, 0.2143], ["O", 0.2784, 0.9038, 0.9101], ["O", 0.0342, 0.4014, 0.4552], ["B", 0.9621, 0.3839, 0.9189], ["B", 0.5359, 0.1078, 0.8611], ["Al", 0.9667, 0.3417, 0.3152], ["O", 0.7541, 0.6989, 0.2593], ["O", 0.5063, 0.1586, 0.107], ["Al", 0.0898, 0.3033, 0.5601], ["O", 0.1201, 0.2896, 0.2534], ["B", 0.2391, 0.2778, 0.2603], ["O", 0.7725, 0.8842, 0.9021], ["O", 0.961, 0.777, 0.7516], ["Al", 0.6536, 0.5005, 0.8449], ["N", 0.827, 0.306, 0.4164], ["Al", 0.8519, 0.7187, 0.1208], ["N", 0.3344, 0.4893, 0.056], ["O", 0.5792, 0.4093, 0.5614], ["O", 0.4207, 0.0662, 0.8991], ["N", 0.0523, 0.303, 0.8521], ["Al", 0.3843, 0.957, 0.0067], ["O", 0.4399, 0.6537, 0.0325], ["O", 0.527, 0.0053, 0.2875], ["N", 0.7017, 0.746, 0.4597], ["B", 0.8254, 0.1563, 0.1839], ["Al", 0.4735, 0.3407, 0.8891], ["O", 0.3888, 0.2968, 0.0261], ["O", 0.1117, 0.5823, 0.3705], ["B", 0.0633, 0.7026, 0.0579], ["Al", 0.9539, 0.9917, 0.5992], ["O", 0.1889, 0.3507, 0.0], ["N", 0.1677, 0.4139, 0.634], ["Al", 0.2895, 0.629, 0.1018], ["B", 0.1635, 0.6454, 0.7123], ["Al", 0.603, 0.0806, 0.1841], ["B", 0.407, 0.2153, 0.1108], ["N", 0.5342, 0.4742, 0.9464], ["O", 0.7831, 0.5869, 0.8367], ["O", 0.7073, 0.3692, 0.8055], ["B", 0.6107, 0.1141, 0.5776], ["Al", 0.898, 0.5953, 0.9293], ["O", 0.7086, 0.1792, 0.238], ["B", 0.6903, 0.265, 0.8327], ["Al", 0.6552, 0.8489, 0.9924], ["Al", 0.111, 0.4431, 0.7891], ["O", 0.9489, 0.4614, 0.2357], ["B", 0.5365, 0.5022, 0.6228], ["N", 0.8033, 0.1942, 0.8471], ["B", 0.2533, 0.082, 0.1812], ["B", 0.3967, 0.5732, 0.4889], ["Al", 0.6988, 0.3096, 0.3185], ["O", 0.8305, 0.9642, 0.6914], ["Al", 0.7688, 0.6024, 0.6835], ["N", 0.7161, 0.1396, 0.6141], ["O", 0.2814, 0.639, 0.2536], ["O", 0.5946, 0.729, 0.8939], ["O", 0.5093, 0.0874, 0.5455], ["O", 0.3213, 0.0007, 0.1363], ["O", 0.3819, 0.9359, 0.6761], ["O", 0.4714, 0.6243, 0.4171], ["B", 0.5154, 0.3417, 0.488], ["N", 0.9155, 0.0544, 0.4587], ["B", 0.8915, 0.0391, 0.3457], ["B", 0.3084, 0.2949, 0.448], ["Al", 0.1293, 0.517, 0.5163], ["Al", 0.3206, 0.9948, 0.7983], ["N", 0.7302, 0.7461, 0.6839], ["O", 0.2814, 0.0223, 0.4776], ["B", 0.8056, 0.9502, 0.162], ["Al", 0.949, 0.2228, 0.7604], ["O", 0.816, 0.1513, 0.0574], ["O", 0.2794, 0.557, 0.4478], ["O", 0.3963, 0.3175, 0.5201], ["O", 0.5632, 0.2924, 0.3926], ["N", 0.0797, 0.9227, 0.6641], ["B", 0.2406, 0.116, 0.4823], ["B", 0.2312, 0.5983, 0.3469], ["O", 0.4897, 0.8541, 0.0079], ["N", 0.6047, 0.5601, 0.7062], ["O", 0.8581, 0.5208, 0.5971], ["O", 0.1986, 0.0703, 0.7756], ["B", 0.298, 0.3814, 0.032], ["Al", 0.3167, 0.4534, 0.689], ["Al", 0.0632, 0.1743, 0.1616], ["B", 0.5194, 0.9006, 0.3165], ["O", 0.0858, 0.1802, 0.0125], ["O", 0.6086, 0.0269, 0.8211], ["O", 0.4617, 0.8788, 0.4295], ["O", 0.3658, 0.3728, 0.7936], ["B", 0.4793, 0.7373, 0.9455], ["O", 0.0117, 0.6826, 0.1714], ["O", 0.0182, 0.1021, 0.693], ["Al", 0.9871, 0.5962, 0.2883], ["O", 0.2999, 0.3402, 0.3431], ["B", 0.6588, 0.7526, 0.2085], ["N", 0.8563, 0.0423, 0.2347], ["O", 0.9668, 0.7179, 0.9867], ["B", 0.8331, 0.2285, 0.9775], ["B", 0.0645, 0.8214, 0.7217], ["O", 0.8679, 0.861, 0.1514], ["N", 0.3029, 0.1964, 0.1884], ["N", 0.8746, 0.3407, 0.9999], ["O", 0.1378, 0.0683, 0.216], ["B", 0.6725, 0.7584, 0.5793], ["N", 0.9951, 0.4897, 0.8864], ["Al", 0.8224, 0.838, 0.768], ["O", 0.8317, 0.5721, 0.0695], ["B", 0.4472, 0.5325, 0.009], ["Al", 0.8803, 0.3956, 0.5383], ["N", 0.5673, 0.8005, 0.2736], ["N", 0.1839, 0.7039, 0.0228], ["Al", 0.2531, 0.7611, 0.8894], ["B", 0.1088, 0.0285, 0.7185], ["O", 0.1108, 0.6305, 0.6124], ["N", 0.9372, 0.276, 0.6152], ["O", 0.5473, 0.765, 0.6009], ["O", 0.6898, 0.748, 0.0912], ["O", 0.7161, 0.4036, 0.2155], ["O", 0.6947, 0.969, 0.1146], ["O", 0.8911, 0.6576, 0.3914], ["O", 0.1648, 0.7553, 0.7603], ["N", 0.5712, 0.2214, 0.8568], ["Al", 0.5573, 0.7074, 0.7438], ["Al", 0.8315, 0.4412, 0.1268], ["O", 0.2163, 0.5682, 0.7772], ["Al", 0.7427, 0.0686, 0.7601], ["Al", 0.4114, 0.9718, 0.5386], ["Al", 0.5426, 0.7494, 0.4286], ["N", 0.2083, 0.2195, 0.4854], ["B", 0.7857, 0.7012, 0.3786], ["O", 0.4032, 0.7272, 0.8458]]}, "run_times": ["r²SCAN and HSE06 on the channel's crystal in our DFT code (8 atoms): 8 s on 16 vCPUs (Intel Xeon).", "melt, quench and vibrations of the glass with PET-MAD, 6 runs (134 atoms): 3,518 to 6,356 s each on 4 vCPUs (AMD EPYC).", "r²SCAN relaxation of the glass in our DFT code, 6 runs (134 atoms): 129 to 418 s each on 16 vCPUs (AMD EPYC, Intel Xeon).", "levels of the glass in our DFT code, once with HSE06 and twice with dielectric-dependent PBE0, 6 runs (134 atoms): 173 to 423 s each on 16 vCPUs (AMD EPYC, Intel Xeon).", "melt and quench of the insulator on the channel with PET-MAD, 10 runs (303 atoms): 1,075 to 1,946 s each on 16 vCPUs (AMD EPYC, Intel Xeon).", "r²SCAN relaxation of the stack in our DFT code, 10 runs (399 atoms): 224 to 490 s each on 16 vCPUs (Intel Xeon)."]}